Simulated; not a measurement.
{"formula": "Cu2MgSiSe3S", "space_group": "Cm", "property": "point defect", "of": {"defect": "N on Se's site", "site": ["Se", "4b", 0.1235, 0.2298, 0.7423]}, "method": {"name": "HSE06 supercell at one k-point, with the atoms held where r²SCAN left them after a search in PBEsol, and corrected for its size", "program": "VASP 6.6.1, with our DFT code for the band gap and the permittivities, and pydefect 0.10.1 for the correction", "known_error": "Only two deep acceptors' levels were checked, which were 0.06 and 0.13 eV deeper than measured; it binds localised holes less deeply than our study in r²SCAN, by up to 2 eV in the widest gaps."}, "notes": ["Only the nearest neighbours are listed, so longer bonds may be left out.", "The remaining notes are on the crystal's structure and ground state.", "r²SCAN puts Cu's and Ag's filled d levels too high, so such a compound's gap is typically 0.6 to 1.1 eV too narrow, and can close."], "structure": {"cell": {"a": 7.922, "b": 7.937, "c": 6.629, "beta": 126.18}, "sites": [["Cu", "4b", 0, 0.2359, 0], ["Mg", "2a", 0.4812, 0, 0.4739], ["Si", "2a", 0.9988, 0, 0.4828], ["Se", "2a", 0.6395, 0, 0.2252], ["Se", "4b", 0.1235, 0.2298, 0.7423], ["S", "2a", 0.0955, 0, 0.2384]], "relaxed_in": "r²SCAN", "starting_structure": "a calculated one from the Open Quantum Materials Database"}, "values": {"host_band_gap_eV": 2.22, "stable_charges": [0, -1], "further_charges_may_be_stable": true, "transition_levels": [{"charges": "0/-1", "above_valence_band_eV": 0.47, "below_conduction_band_eV": 1.75}]}, "ground_state": {"method": "r²SCAN", "program": "our DFT code", "energy_above_hull_meV_per_atom": 20, "magnetic_order": "none"}, "notes_on_the_results": {"notes": ["Charges from +1 to −1 were calculated, in a supercell of 48 atoms whose images lie 10.3 Å apart. There, at one mean-value k-point, away from Γ, VASP relaxed ten defect structures with PBEsol, and then, with r²SCAN, the best at each charge that the defect held. A relaxation stops, often at its first step in the second functional, once it is predicted to gain under 4 meV more in the first or 8 meV in the second, and that gain is counted. One that runs out of steps may have up to 50 meV left. The size correction (after Kumagai and Oba) uses a static permittivity of 8.8 to 9.1 by axis. Of two sites it is on the one that is lowest at a charge of −1, by 0.08 eV in PBEsol. Its other charges were started only there, and on another site its levels may differ.", "VASP then ran HSE06 on three of the defect's structures and on the perfect cell, with the atoms held. Those are the states that were stable in r²SCAN or might become so, and the hybrid hasn't tested any other charge. The valence-band top is the perfect cell's highest level, moved by r²SCAN's step from its k-point to the true top, and the gap of 2.2 eV is HSE06's by our DFT code.", "As the Fermi level rises through the gap, the defect's charge goes from 0 to −1. (0/−1) lies 0.47 eV above the valence-band top and 1.75 eV below the conduction-band bottom. No positive state was found to be stable in the gap (but no starting structure put a second hole into the first one's distortion).", "Counting from the valence-band top, the study from r²SCAN's energies, in the same gap, has (0/−1) at 0.52 eV. That study's energy at a charge of 0 isn't plain r²SCAN's, whose self-interaction tends to spread a carrier. The trapped hole's energy is taken from its orbital, as calculated in the same structure without that carrier.", "At a charge of −1, it has 1 Si at 1.69 Å, 2 Cu at 1.98 Å and 1 Mg at 2.04 Å, where Se had 1 Si at 2.29 Å, 2 Cu at 2.42 Å and 1 Mg at 2.58 Å, and lies 0.3 Å off the site. At a charge of 0, with one unpaired electron and 69% of the atoms' spin on two Cu and one N, it has 1 Si at 1.71 Å, 2 Cu at 1.95 Å and 1 Mg at 2.09 Å, where Se had 1 Si at 2.29 Å, 2 Cu at 2.42 Å and 1 Mg at 2.58 Å, and lies 0.4 Å off the site, and 2 Cu atoms have moved 0.7 Å towards the defect's site.", "With self-interaction taken out, the study in r²SCAN traps a hole 0.52 eV from the valence-band top, at a charge of 0. Methods can differ by half an eV or more on such a carrier, even on one structure."]}, "run_times": {"this_property": ["Our DFT code, r²SCAN single point (8 atoms, 60 k-points): 13 s on 4 vCPUs (AMD EPYC).", "Our DFT code, HSE06 single point with band energies (8 atoms, 100 k-points, bands at 3 k-points): 94 s on 16 vCPUs (AMD EPYC).", "Our DFT code, r²SCAN single point with band energies (8 atoms, 5×5×5 k-mesh, bands at 4 k-points): 16 s on 4 vCPUs (AMD EPYC).", "Our DFT code, r²SCAN DFPT Γ-point phonons, permittivity and Born charges with their ground state (8 atoms, 128 k-points, further k-points of its own for the field's response): 67 s on 16 vCPUs (AMD EPYC).", "pydefect, finite-size charge corrections, 14 runs: 2 to 3 s each on 4 vCPUs (AMD EPYC), summing to 31 s.", "Its runs, timed or not, include those on the perfect crystal, and the semilocal search for the defect's structures."]}}